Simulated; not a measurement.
{"formula": "FeRuO4", "space_group": "P2_1/c", "property": "surface energy and band edges", "of": {"face": "(1 0 -1)", "termination": "2 O, with FeRu at 0.85 Å beneath it as cut"}, "method": {"name": "r²SCAN on a slab, with HSE06 for the band edges that are marked so", "program": "dft", "known_error": "Magnets with a gap are untested, and on ten faces of other crystals ionisation energies were on average 0.8 eV too low in r²SCAN and 0.4 eV off in HSE06, and up to 1.7 and 1.1 too low."}, "notes": ["The slab was started in the crystal's magnetic order, and no other was tried at the face.", "The band edges are the crystal's own, and leave out the face's states in the gap.", "The moments are sizes, for each element's outermost atoms, however deep those lie. Each is within a sphere whose radius is about 0.4 of its atom's shortest bond, so a change in that bond at the face changes the value by that alone.", "The cut breaks 7.3 Fe–O (1.91 Å) and 7.3 Ru–O (1.94 Å) bonds per nm², for the two new faces together.", "The slab's atoms weren't shaken in DFT, so any distortion that orders the orbitals at the face may have been missed. In our tests with a U on six faces whose ions have a choice of orbitals, shaking lowered two surface energies, by 12 and 23%.", "The slab is bare and stoichiometric. A learned potential (PET-OMat) chose its cut and starting positions, from which r²SCAN relaxed it, with its middle held. A reconstruction may have been missed.", "The remaining notes are on the crystal's structure and ground state.", "r²SCAN can choose the wrong magnetic order, or give one to a crystal that really has none."], "caution": "Some of these results are doubtful; see the notes after them.", "structure": {"cell": {"a": 5.459, "b": 4.518, "c": 5.473, "beta": 113.12}, "sites": [["Fe", "2a", 0, 0, 0], ["Ru", "2d", 0.5, 0, 0.5], ["O", "4e", 0.1606, 0.1985, 0.3542], ["O", "4e", 0.348, 0.7096, 0.6601]], "relaxed_in": "r²SCAN", "starting_structure": "a calculated one from the Alexandria database", "slab": {"atoms": 120, "thickness_A": 22.8, "surface_cell": {"a": 4.52, "b": 12.05, "gamma": 90.0}}}, "values": {"surface_energy_J_per_m2": 1.29, "ionisation_energy_eV": 6.91, "electron_affinity_eV": 6.59, "ionisation_energy_hse06_eV": 8.19, "electron_affinity_hse06_eV": 6.57, "gap_at_face_eV": 0.17, "filled_surface_states_above_valence_top_eV": 0.15, "tensile_surface_stress_averaged_over_directions_N_per_m": 1.0, "outer_atoms_move_out_from_slab_middle_A": {"O": 0.08}, "moment_within_spheres_of_topmost_atoms_μB": {"Fe": 3.55, "Ru": 1.19}, "their_moment_within_spheres_in_the_crystal_μB": {"Fe": 3.61, "Ru": 1.23}}, "ground_state": {"method": "r²SCAN", "program": "dft", "energy_above_hull_meV_per_atom": 0, "magnetic_order": "antiferromagnetic"}, "notes_on_the_results": {"notes": ["In r²SCAN+U (U = 2.5 eV on Fe) the crystal has a gap of 0.40 eV. Here it's relaxed and cut without the U, which our slabs keep only for closed shells, or for magnets with a clear gap. The slab's d or f electrons may still have settled in other orbitals than the crystal's, which isn't checked directly.", "Another cut of this face gives 1.2 J/m².", "The remaining notes are on the crystal's structure and ground state.", "In its magnetic order, a distortion shifts atoms by up to 0.05 Å, which is averaged out in the structure that is given.", "Without a U, the gap in r²SCAN of a compound with moments on an open d shell can be several times too narrow.", "The ground state leaves out spin–orbit coupling, which is strong on Ru, and can change or remove the moments, and with them the order and any gap."]}, "run_times": {"this_property": ["The learned potential PET-OMat, first guess at the structure, which DFT may not use (24 atoms): 9 s on 4 vCPUs (Intel Xeon).", "The learned potential PET-OMat, screening and relaxations of candidate slabs, 4 runs: from 86 s (at most 96 atoms, 1 face) to 5.2 min (at most 96 atoms, 10 faces) on 16 vCPUs (Intel Xeon), summing to 12 min.", "r²SCAN single point, 22 runs (spin-polarised): from 30 s (24 atoms, 168 k-points) to 15 min (96 atoms, 40 k-points, cell with vacuum) on 16 vCPUs, summing to 80 min.", "r²SCAN single point, 4 runs (144 atoms, 40 k-points, spin-polarised, cell with vacuum): 11 to 29 min each on 32 vCPUs (Intel Xeon), summing to 79 min.", "r²SCAN relaxation in a fixed cell, 12 runs (spin-polarised, cell with vacuum): from 1.7 min (72 atoms, 10 k-points, 7 steps) to 23 min (96 atoms, 24 k-points, 8 steps) on 16 vCPUs, summing to 75 min.", "r²SCAN relaxation in a fixed cell, 2 runs (144 atoms, 24 k-points, spin-polarised, cell with vacuum): 22 min (7 steps) and 34 min (16 steps) on 32 vCPUs (Intel Xeon).", "HSE06 single point with band energies (24 atoms, 32 k-points, bands at 7 k-points, spin-polarised): 1.9 min on 16 vCPUs (Intel Xeon).", "r²SCAN single point with band energies (24 atoms, 32 k-points, bands at 1 k-point, spin-polarised): 23 s on 4 vCPUs (Intel Xeon).", "r²SCAN single point with band energies, 5 runs (spin-polarised): from 23 s (24 atoms, 105 k-points, bands at 1 k-point) to 15 min (120 atoms, 21 k-points, bands at 18 k-points, cell with vacuum) on 16 vCPUs, summing to 38 min.", "HSE06 single point (96 atoms, 6 k-points, spin-polarised, cell with vacuum): 7.1 min on 32 vCPUs (AMD EPYC).", "HSE06 single point, 5 runs (spin-polarised, cell with vacuum): from 6.0 min (48 atoms, 12 k-points) to 20 min (72 atoms, 8 k-points) on 16 vCPUs, summing to 61 min.", "Together these used 148 vCPU-hours.", "These runs were for 6 cuts of its faces together."]}}